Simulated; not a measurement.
{"formula": "Zn2Si2As3P", "space_group": "C2", "property": "Seebeck coefficient against doping and temperature", "of": {"carriers": "holes"}, "method": {"name": "Boltzmann equation at a constant relaxation time, on HSE06's bands with spin–orbit coupling, as our own script fitted them to its levels and r²SCAN's", "program": "The DFT code and BoltzTraP2 26.3.1"}, "notes": ["BoltzTraP2 interpolated the bands from 545 k-points that symmetry leaves distinct, and misses further points near the edges by about 2 meV.", "Each mass is that of one parabolic band with as many holes and the same conductivity or Seebeck coefficient.", "The values without an axis are for grains of all orientations side by side. In so low a symmetry the axes are the conductivity's principal ones, which are found anew at each doping and temperature.", "While one sign of carrier conducts, the coefficient depends on how the relaxation time changes with energy, and not on its length. The second set of values has scattering in proportion to the density of states, which in doped crystals missed measurements by more, nearly always falling short, and sometimes had the wrong sign.", "Doping only moves the Fermi level in the static crystal's bands, which is crude at 10²¹ per cm³. Phonon drag and polarons are left out, and whether the crystal can be so doped or so heated isn't calculated.", "The remaining notes are on the crystal's structure and ground state.", "The gap in r²SCAN is typically 20 to 30% too narrow, by our tests."], "caution": "Some of these results are doubtful; see the notes after them.", "values": {"net_doping_per_cm3": [1e+18, 1e+19, 1e+20, 1e+21], "seebeck_coefficient_microvolt_per_K": {"300 K": [398, 224, 114, 46], "600 K": [560, 367, 202, 88], "900 K": [648, 452, 268, 123]}, "seebeck_coefficient_with_scattering_by_density_of_states_microvolt_per_K": {"300 K": [286, 116, 41, 17], "600 K": [423, 234, 93, 33], "900 K": [512, 317, 148, 50]}, "seebeck_coefficient_by_axis_microvolt_per_K": {"best conducting": {"300 K": [379, 206, 102, 46], "600 K": [538, 346, 187, 88], "900 K": [631, 435, 256, 124]}, "second": {"300 K": [415, 237, 114, 46], "600 K": [566, 372, 203, 87], "900 K": [651, 454, 269, 124]}, "third": {"300 K": [418, 247, 132, 47], "600 K": [588, 394, 220, 89], "900 K": [668, 471, 282, 121]}}, "conductivity_over_relaxation_time_1e18_per_ohm_m_s": {"300 K": [0.075, 0.69, 6.0, 49], "600 K": [0.061, 0.6, 5.7, 48], "900 K": [0.055, 0.55, 5.3, 46]}, "conductivity_over_relaxation_time_by_axis_1e18_per_ohm_m_s": {"best conducting": {"300 K": [0.11, 1.0, 7.3, 53], "600 K": [0.078, 0.76, 6.6, 52], "900 K": [0.064, 0.64, 6.0, 50]}, "second": {"300 K": [0.063, 0.62, 5.7, 47], "600 K": [0.057, 0.56, 5.4, 46], "900 K": [0.052, 0.52, 5.1, 44]}, "third": {"300 K": [0.048, 0.46, 4.9, 47], "600 K": [0.048, 0.48, 5.0, 46], "900 K": [0.049, 0.49, 4.9, 44]}}, "undoped_seebeck_coefficient_microvolt_per_K": {"900 K": -99}, "undoped_seebeck_coefficient_with_scattering_by_density_of_states_microvolt_per_K": {"900 K": 42}, "undoped_seebeck_coefficient_by_axis_microvolt_per_K": {"best conducting": {"900 K": -14}, "second": {"900 K": -156}, "third": {"900 K": -134}}, "undoped_conductivity_over_relaxation_time_1e18_per_ohm_m_s": {"900 K": 0.00014}, "undoped_conductivity_over_relaxation_time_by_axis_1e18_per_ohm_m_s": {"best conducting": {"900 K": 0.00015}, "second": {"900 K": 0.00014}, "third": {"900 K": 0.00013}}, "undoped_carriers_of_each_sign_per_cm3": {"900 K": 1200000000000000.0}, "fermi_level_below_the_valence_band_top_eV": {"300 K": [-0.04, 0.02, 0.13, 0.35], "600 K": [-0.17, -0.05, 0.09, 0.33], "900 K": [-0.34, -0.16, 0.04, 0.31]}, "conductivity_mass_in_electron_masses": {"300 K": [0.38, 0.41, 0.47, 0.57], "600 K": [0.46, 0.47, 0.5, 0.58], "900 K": [0.51, 0.51, 0.53, 0.61]}, "seebeck_mass_in_electron_masses": {"300 K": [0.47, 0.55, 0.91, 1.6], "600 K": [0.84, 0.87, 1.1, 1.5], "900 K": [1.1, 1.1, 1.2, 1.6]}, "highest_power_factor_over_relaxation_time_1e10_W_per_m_K2_s": {"300 K": 10, "600 K": 37, "900 K": 70}, "doping_at_that_power_factor_per_cm3": {"300 K": 1e+21, "600 K": 1e+21, "900 K": 1e+21}, "seebeck_coefficient_at_that_power_factor_microvolt_per_K": {"300 K": 46, "600 K": 88, "900 K": 123}, "with_a_coefficient_of_at_least_100_microvolt_per_K": {"highest_power_factor_over_relaxation_time_1e10_W_per_m_K2_s": {"300 K": 8.4, "600 K": 36}, "doping_at_that_power_factor_per_cm3": {"300 K": 1e+20, "600 K": 7e+20}, "seebeck_coefficient_at_that_power_factor_microvolt_per_K": {"300 K": 101, "600 K": 101}}, "gap_of_these_bands_eV": 1.74}, "structure": {"cell": {"a": 12.112, "b": 5.557, "c": 5.537, "beta": 116.85}, "sites": [["Zn", "4c", 0.1212, 0, 0.8621], ["Si", "4c", 0.1232, 0.514, 0.3786], ["As", "2a", 0, 0.2726, 0], ["As", "4c", 0.2499, 0.7599, 0.2611], ["P", "2b", 0, 0.74, 0.5]], "relaxed_in": "r²SCAN", "starting_structure": "a calculated one from the Materials Project"}, "ground_state": {"method": "r²SCAN", "program": "dft", "energy_above_hull_meV_per_atom": 4, "magnetic_order": "none"}, "notes_on_the_results": {"notes": ["The bands are r²SCAN's, corrected by a fit to HSE06's own levels at 51 k-points. Near the edges the fit misses a point that is left out of it by about 2 meV, on average.", "The bands have a gap of 1.74 eV, against a gap of 1.38 eV in r²SCAN with spin–orbit coupling.", "Within 0.3 eV of their top, the valence bands have maxima at Γ (one valley) and at Γ (one valley, 0.10 eV lower).", "The undoped values hang on the gap, and the coefficient above all on the assumption that electrons and holes have the same relaxation time. At 900 K the two sets disagree even in its sign, so the bands alone don't settle it. At 900 K they hold only for a perfect crystal, since a real one's defects can outnumber so few carriers. At 900 K the coefficient can be tens of μV/K off, since the sums count no state over 18 kT from the Fermi level. At 300 and 600 K the gap is too wide for the sums to give them.", "The highest power factor is sought among the dopings of 10¹⁷ to 10²¹ per cm³ that give the coefficient the carriers' own sign, and leave the Fermi level within 0.5 eV of the gap. At 300, 600 and 900 K it is still rising at one of those limits. At 300 and 600 K its coefficient is under 100 μV/K in size, so the carriers' own conduction of heat would leave a poor thermoelectric."], "on_the_method": {"known_error": "In our only tests with gaps over 1 eV in r²SCAN, on three oxides and TiCoSb, whose gaps reach 2.2 eV, it fell short of all 14 measured coefficients, typically by a third."}}, "run_times": {"this_property": ["r²SCAN+SOC single point with band energies, 7 runs (8 atoms, 60 k-points): from 11 s (bands at 12 k-points) to 35 s (bands at 129 k-points) on 16 vCPUs, summing to 3.1 min.", "Gaussian-process model of a hybrid's correction to the bands, 3 runs: 2 to 3 s each on 4 vCPUs (AMD EPYC), summing to 7 s.", "HSE06+SOC single point with band energies, 2 runs (8 atoms, 30 k-points, light settings): 2.4 min (bands at 22 k-points) and 2.5 min (bands at 17 k-points) on 16 vCPUs (AMD EPYC).", "BoltzTraP2, band interpolation and Boltzmann transport (8 atoms, 16 bands, 545 irreducible k-points): 14 s on 4 vCPUs (AMD EPYC).", "BoltzTraP2, band interpolation and search for valleys (8 atoms, 16 bands, 545 irreducible k-points): 9 s on 4 vCPUs (AMD EPYC).", "Together these used 2.2 vCPU-hours."]}}